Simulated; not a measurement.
{"formula": "CoPtRuO6", "space_group": "P-31c", "property": "lattice thermal conductivity", "of": {"temperature_K": 300}, "method": {"name": "the phonons' Boltzmann equation with three-phonon, four-phonon and isotope scattering but none by electrons or spins, and wave-like tunnelling between branches, on forces from r²SCAN+U", "program": "The DFT code, phono3py 4.13 and FourPhonon 1.3, with our own scripts for the force constants", "known_error": "In our test on six metals, against the lattice's part in published calculations that have the electrons' scattering, three came within 15% and three were about 2 to 4 times too high, and four carbides and nitrides that we checked for their high values were 4 to 9 times too high."}, "notes": ["The crystal is taken as perfectly ordered, and any mixing of its elements on one kind of site, as in a solid solution, would usually lower the conductivity, and greatly if their masses differ widely.", "The conductivity is a mean over directions, for the perfect lattice as it is at 0 K, whether or not that survives to this temperature.", "The force constants were fitted to the forces in 78 randomly displaced supercells, without the long-range forces of Born charges, which need a gap.", "The forces are those of the ferrimagnetic state that was calculated, at 0 K. Heat that the spins carry is left out, and so is their scattering of phonons. That scattering would lower the lattice's part, above all where the spins are disordered.", "The strongest bonds set the cubic forces' share, which says little of a loosely held atom.", "The carriers' medians are weighted by the heat that each mode carries, and that of the free path needn't be the product of the other two. These medians follow whichever modes still carry the heat, so more scattering can raise them.", "Branches are counted from the lowest at each wavevector.", "The phonons' mesh has 405 wavevectors, and a listed mode's share of the heat is that of all its equivalent wavevectors together. The modes nearest Γ also stand for the longer waves that the mesh misses, so their shares, and those of the lowest frequencies, depend on the mesh.", "Tunnelling between branches is in the conductivity, and is left out of the shares of the heat and of the medians.", "The heat capacity and the diffusivity too are the vibrations' alone.", "The supercells' electrons are smeared by 0.2 eV, which weakens any anomaly that comes from the Fermi surface.", "Wavevectors q are in the reciprocal axes of the conventional cell.", "The values leave out spin–orbit coupling.", "The remaining notes are on the crystal's structure and ground state.", "The magnetic orders were compared without spin–orbit coupling, which is strong on Ru, and can change which is lowest.", "r²SCAN+U can choose the wrong magnetic order, or give one to a crystal that really has none."], "caution": "Some of these results are doubtful; see the notes after them.", "structure": {"cell": {"a": 5.077, "c": 8.609}, "sites": [["Co", "2b", 0, 0, 0], ["Pt", "2c", "1/3", "2/3", 0.25], ["Ru", "2d", "2/3", "1/3", 0.25], ["O", "12i", 0.006, 0.3506, 0.6274]], "relaxed_in": "r²SCAN+U (U = 2.3 eV on Co)", "starting_structure": "a calculated one from the Alexandria database"}, "values": {"conductivity_W_per_m_K": 8.9, "conductivity_by_axis_W_per_m_K": {"a": 10, "b": 10, "c": 6.4}, "isotopically_pure_conductivity_W_per_m_K": 8.9, "conductivity_in_100_nm_grains_W_per_m_K": 6.1, "conductivity_by_axis_within_one_100_nm_grain_W_per_m_K": {"a": 7.0, "b": 7.0, "c": 4.3}, "frequency_below_which_heat_is_carried_in_100_nm_grains_cm-1": {"50%": 88, "90%": 206}, "percent_of_heat_by_the_lowest_three_branches_in_100_nm_grains": 55, "lattice_thermal_diffusivity_mm2_per_s": 3.0, "isochoric_heat_capacity_MJ_per_m3_K": 2.92, "heat_carriers": {"median_free_path_nm": 33, "median_speed_km_per_s": 2.7, "median_lifetime_ps": 11, "percent_of_heat_capacity_that_carries_half_the_heat": 1.6}, "frequency_below_which_heat_is_carried_cm-1": {"50%": 74, "90%": 178}, "percent_of_heat_by_frequency_cm-1": {"0 to 50": 29, "50 to 100": 44, "100 to 150": 14, "150 to 200": 7, "200 to 250": 2, "250 to 300": 1, "over 300": 4}, "percent_of_heat_by_branch": {"1": 21, "2": 25, "3": 19, "4": 7, "5": 8, "6": 5, "7 to 54": 16}, "modes_that_carry_the_most_heat": [{"branch": 1, "at": "q = (1/9, 0, 1/5)", "equivalent_wavevectors": 12, "frequency_cm-1": 30, "speed_km_per_s": 2.8, "lifetime_ps": 60, "percent_of_heat": 5.4}, {"branch": 2, "at": "q = (1/9, 0, 0)", "equivalent_wavevectors": 6, "frequency_cm-1": 30, "speed_km_per_s": 3.5, "lifetime_ps": 60, "percent_of_heat": 5.0}, {"branch": 3, "at": "q = (1/9, 0, 0)", "equivalent_wavevectors": 6, "frequency_cm-1": 50, "speed_km_per_s": 5.8, "lifetime_ps": 22, "percent_of_heat": 4.9}, {"branch": 3, "at": "q = (0, 0, 1/5)", "equivalent_wavevectors": 2, "frequency_cm-1": 36, "speed_km_per_s": 4.5, "lifetime_ps": 89, "percent_of_heat": 4.0}, {"branch": 3, "at": "q = (1/9, 0, 1/5)", "equivalent_wavevectors": 12, "frequency_cm-1": 63, "speed_km_per_s": 5.3, "lifetime_ps": 10, "percent_of_heat": 3.2}, {"branch": 2, "at": "q = (1/9, 0, 1/5)", "equivalent_wavevectors": 12, "frequency_cm-1": 34, "speed_km_per_s": 3.4, "lifetime_ps": 20, "percent_of_heat": 2.7}, {"branch": 2, "at": "q = (2/9, 0, 1/5)", "equivalent_wavevectors": 12, "frequency_cm-1": 58, "speed_km_per_s": 3.2, "lifetime_ps": 18, "percent_of_heat": 1.6}, {"branch": 2, "at": "q = (2/9, −1/9, 1/5)", "equivalent_wavevectors": 6, "frequency_cm-1": 56, "speed_km_per_s": 3.1, "lifetime_ps": 33, "percent_of_heat": 1.5}], "heat_capacity_weighted_anharmonic_linewidth_percent_of_frequency": 1.0, "cubic_forces_at_classical_thermal_displacements_percent_of_harmonic": 15, "four_phonon_percent_of_heat_carrying_phonons_scattering": 4, "tunnelling_percent_of_conductivity": 3}, "ground_state": {"method": "r²SCAN+U", "program": "dft", "energy_above_hull_meV_per_atom": 88, "magnetic_order": "ferrimagnetic", "kind_of_order_is_decided_in_this_method": false}, "notes_on_the_results": {"notes": ["In r²SCAN+U the crystal has no gap, or one of under 0.1 eV. Heat that electrons carry, which is most of a good metal's, is left out, and so is their scattering of phonons. In our test, InAs, InSb and black phosphorus, whose calculated gaps are under 0.1 eV, came within 13% of their measured conductivities. Cu, TiC and θ-TaN came within 15% of the lattice's part in published calculations that have that scattering, but W was 4 times as high. Al was about 2 to 3.5 times as high as published even without it. TiN, HfN, TaC and NbC, which were checked for their high values, were 4 to 9 times as high as published lattice parts.", "The conductivity would be 4% higher without four-phonon scattering, and 1% higher in the relaxation-time approximation.", "Our own correction for the longest sound waves, which phono3py's mesh samples poorly, gives 12% of the conductivity.", "The grains' walls are taken to scatter every phonon. The conductivity in grains includes 0.29 W/(m K) of tunnelling, which was calculated again with the walls' scattering added to the modes' widths. The values by axis within one grain include tunnelling.", "Tunnelling isn't calculated again for the mean values without four-phonon scattering and with one isotope of each element, but is held at 0.30 W/(m K).", "By the fitted force constants, the lowest optical mode at Γ is 82 cm⁻¹, moving the atoms mostly perpendicular to c, with 55% of its kinetic energy on Pt, 25% on Ru and 19% on O; and the lowest mode of the waves that double the cell, at A, is 56 cm⁻¹, moving the atoms mostly perpendicular to c, with 47% of its kinetic energy on Pt, 23% on Ru and 20% on O. A mode can be low because its atoms are heavy, so these shares needn't show which atom is held most loosely.", "A separate calculation of its harmonic spectrum, by frozen waves, found no imaginary mode at its own wavevectors.", "The remaining notes are on the crystal's structure and ground state.", "The magnetic order is undecided, since the lowest states are too close to rank with confidence.", "The crystal comes out as a metal with its U, which suits insulators: a U favours moments, and an order of charges or orbitals that would open a gap can be missed."]}, "run_times": {"this_property": ["Drawing of randomly displaced supercells: 2 s on 4 vCPUs (AMD EPYC).", "r²SCAN+U single point, 82 runs (spin-polarised): from 53 s (54 atoms, 30 k-points) to 20 min (90 atoms, 30 k-points) on 16 vCPUs (AMD EPYC), summing to 4.0 h.", "phono3py and FourPhonon, phonon Boltzmann transport with three-phonon scattering and randomly sampled four-phonon processes, after a fit of force constants to given forces (18 atoms, 405 three-phonon q-points): 3.6 min on 16 vCPUs (Intel Xeon).", "Together these used 65 vCPU-hours."]}}